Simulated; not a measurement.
{"material": "ZrO2 with Ce on 12.5% of the cation sites, with the dopants in quasi-random arrangement 3, stress-free", "wanted": "its permittivity, stiffness and piezoelectric constants", "series": ["ZrO2 with 4 Ce on cation sites, in a cell of 32 formula units, stress-free: the dopants' arrangement changes", "ZrO2 with 4 X on cation sites, in a cell of 32 formula units, with the dopants in quasi-random arrangement 3, stress-free: the element X changes", "ZrO2 with n Ce on cation sites, in a cell of 32 formula units, with the dopants in quasi-random arrangement 3, stress-free: the number n changes"], "method": "Plane-wave PAW DFT in our DFT code, at 0 K, in a neutral periodic cell of 32 formula units, Zr28Ce4O64, with a smooth cutoff centred at 570 eV (510 in HSE06). Structures were searched with the learned potential PET-MAD, and relaxed on the forces of r²SCAN+rVV10. The cations are in one fixed quasi-random arrangement. The search for the tetragonal phase leans against forms in which Hf and Zr lose their eighth bond, so such a form can lie lower. The cell's edges are relaxed and its angles held, but for the monoclinic one. Values in r²SCAN, PBEsol, LDA and HSE06 are each relaxed again in that functional, on its own lattice. Gaps are between the last filled and the first empty level on four k-points that include Γ, after a search for lower electronic states. Optical permittivities and Born charges are by perturbation theory, on k-points that our DFT code refines. The ions' harmonic response, the stiffness and the Berry phases are by finite differences on the k-point (¼, ¼, ¼), and in HSE06 on those four points.", "definitions": "Permittivities are relative and at fixed strain, stiffnesses are at fixed field, and piezoelectric constants are the proper ones. All are those of one domain, with no part from moving walls, hopping defects or a change of phase. Axes 1, 2 and 3 are x, y and z, which lie along or near each cell's a, b and c. In the polar phase a is the long axis, and c points along the polarisation as counted from the fluorite structure. The tetragonal phase has a cell like the fluorite's, and its fourfold axis is that of its largest shift, which is usually a. d33f is along c, with the plane across it clamped. A mean is a third of the trace. The effective polar frequency is that at which one vibration with all the Born charges' strength would give the ions' part of the permittivity. The shifts are means along axis 3, for a field or a strain along it, and linearity is tested only there. Coordinations are Hoppe's effective ones.", "known_errors": ["Mean errors of r²SCAN+rVV10 against measurements at room temperature, with marks that were set beforehand: monoclinic and polar fluorites' static permittivity, 17% on 4 values (mark 25%); bulk yttria-stabilised zirconia's static permittivity, 21% on 4 values (mark 20%) and 44% on 1 change with doping, which misses; doped tetragonal and cubic films' static permittivity, 41% on 6 values (mark 25%), which misses; yttria-stabilised zirconia's optical permittivity, 9% on 1 value (mark 10%).", "For HfO2 and its alloys alone, the sizes were off by these amounts: static permittivity −31 to +145% (8 values).", "For ZrO2 and its alloys alone, the sizes were off by these amounts: static permittivity −11 to +27% (6 values); optical permittivity +9% (1 value).", "Laboratories differ by up to about half on these permittivities. Stiffnesses, piezoelectric constants, strained films and uncompensated vacancies weren't checked against measurements.", "Against denser k-meshes, in one or two doped cells, the semilocal permittivities, stiffnesses and e33 moved by 0.2% at most, and the shears' e by under 2%, but the one k-point splits tetragonal HfO2's two equal principal values by up to 6%.", "In 16 polar cells VASP, along our DFT code's patterns of shifts, differed on average by 2.9% in the ions' part of ε33, 3.7% in e33 and 0.6% in C33.", "In 3 doped hafnias, the standard deviation between two or three quasi-random arrangements was 0 to 2% in the monoclinic phase's mean static permittivity, 1 to 5% in the polar one's, 18 to 39% in the tetragonal one's and 7 to 43% in e33.", "In 5 doped zirconias, the standard deviation between two or three quasi-random arrangements was 0 to 1% in the monoclinic phase's mean static permittivity, 1 to 10% in the polar one's, 2 to 7% in the tetragonal one's and 3 to 32% in e33."], "phases": {"polar orthorhombic (Pca2₁)": {"mean_static_permittivity": {"r²SCAN+rVV10": 28.3, "r²SCAN": 29.2, "PBEsol": 30.0, "LDA": 28.6, "HSE06": 28.0}, "static_permittivity_11_22_33": {"r²SCAN+rVV10": [23.3, 29.1, 32.7], "r²SCAN": [23.8, 30.3, 33.5], "PBEsol": [24.7, 31.2, 34.1], "LDA": [23.3, 29.1, 33.4], "HSE06": [22.7, 29.0, 32.3]}, "mean_optical_permittivity": {"r²SCAN+rVV10": 5.3, "r²SCAN": 5.28, "PBEsol": 5.82, "LDA": 5.8, "HSE06": 4.8}, "e33_C_per_m2": {"r²SCAN+rVV10": -1.97, "r²SCAN": -1.68, "PBEsol": -1.81, "LDA": -2.13, "HSE06": -1.54}, "e31_C_per_m2": {"r²SCAN+rVV10": -1.51, "r²SCAN": -1.77, "PBEsol": -1.26, "LDA": -0.74, "HSE06": -1.87}, "e32_C_per_m2": {"r²SCAN+rVV10": -1.88, "r²SCAN": -1.83, "PBEsol": -1.69, "LDA": -1.63, "HSE06": -1.76}, "e15_C_per_m2": {"r²SCAN+rVV10": -0.18, "r²SCAN": -0.23, "PBEsol": -0.16, "LDA": -0.05, "HSE06": -0.27}, "e24_C_per_m2": {"r²SCAN+rVV10": 0.76, "r²SCAN": 0.76, "PBEsol": 0.81, "LDA": 0.84, "HSE06": 0.67}, "d33_pm_per_V": {"r²SCAN+rVV10": -3.8, "r²SCAN": -2.6, "PBEsol": -3.6, "LDA": -5.1, "HSE06": -2.0}, "d31_pm_per_V": {"r²SCAN+rVV10": -1.8, "r²SCAN": -3.4, "PBEsol": -1.2, "LDA": 1.2, "HSE06": -4.2}, "d32_pm_per_V": {"r²SCAN+rVV10": -3.0, "r²SCAN": -2.7, "PBEsol": -2.8, "LDA": -2.8, "HSE06": -2.4}, "d15_pm_per_V": {"r²SCAN+rVV10": -2.3, "r²SCAN": -3.2, "PBEsol": -2.2, "LDA": -0.7, "HSE06": -3.9}, "d24_pm_per_V": {"r²SCAN+rVV10": 9.4, "r²SCAN": 9.6, "PBEsol": 10.8, "LDA": 10.7, "HSE06": 8.2}, "d33f_pm_per_V": {"r²SCAN+rVV10": -5.44, "r²SCAN": -4.55, "PBEsol": -5.06, "LDA": -5.74, "HSE06": -3.95}, "C11_C22_C33_GPa": {"r²SCAN+rVV10": [348, 376, 364], "r²SCAN": [325, 375, 371], "PBEsol": [338, 367, 358], "LDA": [373, 388, 373], "HSE06": [322, 394, 391]}, "C23_C13_C12_GPa": {"r²SCAN+rVV10": [131, 115, 143], "r²SCAN": [131, 106, 132], "PBEsol": [132, 118, 143], "LDA": [142, 139, 163], "HSE06": [136, 103, 130]}, "C44_C55_C66_GPa": {"r²SCAN+rVV10": [81, 78, 111], "r²SCAN": [79, 71, 105], "PBEsol": [75, 72, 105], "LDA": [79, 80, 113], "HSE06": [82, 70, 106]}, "Hill_bulk_and_shear_moduli_GPa": {"r²SCAN+rVV10": [207, 99], "r²SCAN": [200, 96], "PBEsol": [205, 93], "LDA": [224, 99], "HSE06": [204, 98]}, "gap_eV": {"r²SCAN+rVV10": 2.32, "r²SCAN": 2.28, "PBEsol": 2.04, "LDA": 2.1, "HSE06": 4.03}, "lattice_constants_A": {"r²SCAN+rVV10": [5.306, 5.114, 5.14], "r²SCAN": [5.323, 5.125, 5.154], "PBEsol": [5.289, 5.103, 5.128], "LDA": [5.243, 5.07, 5.091], "HSE06": [5.305, 5.107, 5.136]}, "what_explains_them_in_r²SCAN+rVV10": {"volume_per_cation_site_A3": 34.87, "density_g_per_cm3": 6.159, "by_element": {"Ce": {"coordination": 6.7, "bond_A": 2.268, "bader_charge_e": 2.41, "mean_born_charge_e": 5.58, "shift_against_O_pm_per_MV_per_cm": 1.44, "shift_against_O_pm_per_percent_of_strain": -2.0}, "Zr": {"coordination": 6.7, "bond_A": 2.151, "bader_charge_e": 2.69, "mean_born_charge_e": 5.43, "shift_against_O_pm_per_MV_per_cm": 1.13, "shift_against_O_pm_per_percent_of_strain": -1.32}, "O": {"coordination": 3.4, "bond_A": 2.16, "bader_charge_e": -1.33, "mean_born_charge_e": -2.73}}, "largest_shear_stress_that_the_held_shape_leaves_GPa": 0.5, "anions'_mean_polar_shift_A": 0.265, "effective_polar_frequency_per_cm": 284, "ions'_part_of_the_permittivity_33": {"linear": 27.4, "between fields of ±1 MV/cm": 27.5}, "with_the_ions_clamped": {"e33_C_per_m2": 0.65, "C33_GPa": 412}, "ions'_part_of_e33_C_per_m2": {"linear": -2.62, "between strains of ±0.5%": -2.63}}}, "tetragonal (P4₂/nmc)": {"mean_static_permittivity": {"r²SCAN+rVV10": 46.1, "r²SCAN": 54.4, "PBEsol": 47.6, "LDA": 37.3, "HSE06": 50.9}, "static_permittivity's_principal_values": {"r²SCAN+rVV10": [20.7, 57.2, 60.3], "r²SCAN": [20.5, 69.5, 73.2], "PBEsol": [22.7, 58.0, 62.2], "LDA": [24.2, 41.3, 46.5], "HSE06": [20.3, 64.3, 68.1]}, "mean_optical_permittivity": {"r²SCAN+rVV10": 5.36, "r²SCAN": 5.33, "PBEsol": 5.91, "LDA": 5.92, "HSE06": 4.86}, "Hill_bulk_and_shear_moduli_GPa": {"r²SCAN+rVV10": [187, 75]}, "gap_eV": {"r²SCAN+rVV10": 2.61, "r²SCAN": 2.55, "PBEsol": 2.32, "LDA": 2.41, "HSE06": 4.22}, "lattice_constants_A": {"r²SCAN+rVV10": [5.231, 5.125, 5.127], "r²SCAN": [5.26, 5.137, 5.138], "PBEsol": [5.201, 5.111, 5.114], "LDA": [5.131, 5.073, 5.079], "HSE06": [5.234, 5.116, 5.118]}, "share_of_Hf_and_Zr_with_eight_bonds_of_those_that_vacancies_allow": {"r²SCAN+rVV10": 1.0, "r²SCAN": 1.0, "PBEsol": 1.0, "LDA": 1.0, "HSE06": 1.0}, "what_explains_them_in_r²SCAN+rVV10": {"volume_per_cation_site_A3": 34.37, "density_g_per_cm3": 6.249, "by_element": {"Ce": {"coordination": 7.5, "bond_A": 2.294, "bader_charge_e": 2.41, "mean_born_charge_e": 5.44, "shift_against_O_pm_per_MV_per_cm": 1.32}, "Zr": {"coordination": 6.7, "bond_A": 2.163, "bader_charge_e": 2.7, "mean_born_charge_e": 5.51, "shift_against_O_pm_per_MV_per_cm": 2.17}, "O": {"coordination": 3.4, "bond_A": 2.177, "bader_charge_e": -1.33, "mean_born_charge_e": -2.75}}, "anions'_mean_tetragonal_shift_along_a_b_c_A": [0.24, 0.0, 0.04], "effective_polar_frequency_per_cm": 215, "ions'_part_of_the_permittivity_33": {"linear": 52.0, "between fields of ±1 MV/cm": 52.0}}}, "monoclinic (P2₁/c)": {"mean_static_permittivity": {"r²SCAN+rVV10": 21.5, "r²SCAN": 21.8, "PBEsol": 22.2, "LDA": 21.0, "HSE06": 20.8}, "static_permittivity's_principal_values": {"r²SCAN+rVV10": [18.0, 22.3, 24.1], "r²SCAN": [18.7, 22.3, 24.3], "PBEsol": [18.9, 22.9, 24.9], "LDA": [17.7, 21.7, 23.7], "HSE06": [18.1, 21.3, 23.0]}, "mean_optical_permittivity": {"r²SCAN+rVV10": 5.11, "r²SCAN": 5.06, "PBEsol": 5.56, "LDA": 5.56, "HSE06": 4.61}, "Hill_bulk_and_shear_moduli_GPa": {"r²SCAN+rVV10": [140, 80]}, "gap_eV": {"r²SCAN+rVV10": 2.47, "r²SCAN": 2.43, "PBEsol": 2.19, "LDA": 2.25, "HSE06": 4.2}, "lattice_constants_A": {"r²SCAN+rVV10": [5.331, 5.187, 5.271], "r²SCAN": [5.4, 5.22, 5.244], "PBEsol": [5.352, 5.193, 5.24], "LDA": [5.286, 5.149, 5.216], "HSE06": [5.382, 5.208, 5.221]}, "what_explains_them_in_r²SCAN+rVV10": {"angles_deg": [90.0, 90.0, 98.8], "volume_per_cation_site_A3": 36.01, "density_g_per_cm3": 5.964, "by_element": {"Ce": {"coordination": 6.7, "bond_A": 2.254, "bader_charge_e": 2.41, "mean_born_charge_e": 5.57, "shift_against_O_pm_per_MV_per_cm": 0.65}, "Zr": {"coordination": 6.7, "bond_A": 2.148, "bader_charge_e": 2.68, "mean_born_charge_e": 5.36, "shift_against_O_pm_per_MV_per_cm": 0.62}, "O": {"coordination": 3.4, "bond_A": 2.159, "bader_charge_e": -1.32, "mean_born_charge_e": -2.69}}, "effective_polar_frequency_per_cm": 332, "ions'_part_of_the_permittivity_33": {"linear": 17.1, "between fields of ±1 MV/cm": 17.1}}}}, "changes": {"from": "ZrO2 with Ce on 12.5% of the cation sites, stress-free", "the polar phase's mean static permittivity": {"r²SCAN+rVV10": 0.4, "r²SCAN": 0.4, "PBEsol": 0.5, "LDA": 0.8, "HSE06": 0.3, "methods_agree_on_the_sign": "too close to tell"}, "the polar phase's e33, in C/m²": {"r²SCAN+rVV10": -0.13, "r²SCAN": -0.09, "PBEsol": -0.14, "LDA": -0.23, "HSE06": -0.05, "methods_agree_on_the_sign": "yes"}, "the polar phase's d33 with its plane clamped, in pm/V": {"r²SCAN+rVV10": -0.4, "r²SCAN": -0.25, "PBEsol": -0.39, "LDA": -0.66, "HSE06": -0.11, "methods_agree_on_the_sign": "yes"}, "the tetragonal phase's mean static permittivity": {"r²SCAN+rVV10": -0.1, "r²SCAN": -0.3, "PBEsol": -0.1, "LDA": -0.2, "HSE06": -0.2, "methods_agree_on_the_sign": "too close to tell"}, "the monoclinic phase's mean static permittivity": {"r²SCAN+rVV10": 0.0, "r²SCAN": 0.0, "PBEsol": -0.1, "LDA": 0.0, "HSE06": 0.0, "methods_agree_on_the_sign": "too close to tell"}}, "r²SCAN+rVV10_structure_of_the_polar_phase": {"cell_A": [[10.613, 0.0, 0.0], [0.0, 10.228, 0.0], [0.0, 0.0, 10.28]], "fractional_positions": {"Ce": "0.9902 0.9980 0.9926; 0.7384 0.7550 0.4928; 0.7588 0.4932 0.7515; 0.2604 0.0000 0.2460", "Zr": "0.9870 0.9947 0.5009; 0.0171 0.7549 0.7468; 0.0145 0.7560 0.2484; 0.9856 0.4901 0.0025; 0.9876 0.4884 0.5018; 0.0158 0.2599 0.7512; 0.0152 0.2638 0.2568; 0.7618 0.9909 0.7469; 0.7654 0.9951 0.2488; 0.7345 0.7602 0.0044; 0.7660 0.4894 0.2481; 0.7315 0.2584 0.0010; 0.7347 0.2536 0.4978; 0.4876 0.9926 0.9981; 0.4835 0.9893 0.5025; 0.5131 0.7603 0.7537; 0.5117 0.7588 0.2468; 0.4838 0.4922 0.0018; 0.4829 0.4884 0.5003; 0.5137 0.2526 0.7487; 0.5166 0.2604 0.2509; 0.2650 0.9892 0.7504; 0.2369 0.7513 0.9974; 0.2353 0.7565 0.4991; 0.2677 0.4913 0.7508; 0.2659 0.4925 0.2534; 0.2355 0.2639 0.0016; 0.2361 0.2591 0.5063", "O": "0.8616 0.8553 0.8707; 0.8918 0.8616 0.6262; 0.8691 0.8664 0.3689; 0.8798 0.8520 0.1262; 0.9384 0.5927 0.8273; 0.8275 0.5847 0.5708; 0.9273 0.5963 0.3264; 0.8161 0.5884 0.0687; 0.8713 0.3476 0.8811; 0.8872 0.3487 0.6223; 0.8655 0.3597 0.3765; 0.8857 0.3581 0.1285; 0.9253 0.0930 0.8070; 0.8134 0.0858 0.5645; 0.9334 0.0968 0.3238; 0.8169 0.0976 0.0764; 0.6148 0.8962 0.8753; 0.6268 0.8943 0.6275; 0.6127 0.8974 0.3700; 0.6345 0.8952 0.1243; 0.6794 0.6687 0.8278; 0.5699 0.6451 0.5853; 0.6767 0.6569 0.3068; 0.5648 0.6598 0.0681; 0.6070 0.3843 0.8793; 0.6297 0.3820 0.6199; 0.6157 0.3947 0.3734; 0.6349 0.3939 0.1244; 0.6809 0.1567 0.8235; 0.5683 0.1534 0.5724; 0.6837 0.1618 0.3198; 0.5687 0.1576 0.0752; 0.3657 0.8557 0.8737; 0.3833 0.8542 0.6252; 0.3694 0.8518 0.3770; 0.3878 0.8559 0.1189; 0.4326 0.5906 0.8253; 0.3179 0.5896 0.5721; 0.4322 0.5916 0.3235; 0.3180 0.5896 0.0746; 0.3632 0.3553 0.8739; 0.3847 0.3557 0.6260; 0.3644 0.3577 0.3766; 0.3851 0.3569 0.1261; 0.4317 0.0881 0.8173; 0.3177 0.0916 0.5752; 0.4353 0.0985 0.3288; 0.3252 0.0963 0.0600; 0.1208 0.8828 0.8673; 0.1383 0.8918 0.6222; 0.1096 0.8864 0.3774; 0.1361 0.8787 0.1212; 0.1846 0.6535 0.8223; 0.0697 0.6557 0.5734; 0.1819 0.6572 0.3222; 0.0682 0.6535 0.0730; 0.1172 0.3912 0.8774; 0.1352 0.3921 0.6285; 0.1165 0.3984 0.3775; 0.1352 0.3956 0.1278; 0.1728 0.1484 0.8353; 0.0699 0.1576 0.5778; 0.1776 0.1676 0.3375; 0.0833 0.1577 0.0946"}}, "run_times": ["one phase's search with PET-MAD, and its r²SCAN+rVV10 relaxations in our DFT code, 3 runs (96 atoms): 209 to 234 s each on 4 vCPUs (AMD EPYC).", "one phase's search with PET-MAD, and its r²SCAN+rVV10 relaxations in our DFT code, 3 runs (96 atoms): 246 to 475 s each on 8 vCPUs (Intel Xeon).", "r²SCAN+rVV10 relaxations and responses to fields and strains, for 3 phases, in our DFT code (96 atoms): 4,060 s on 8 vCPUs (AMD EPYC).", "the phases relaxed again in r²SCAN, in our DFT code, with steps from PET-MAD (96 atoms): 220 s on 4 vCPUs (AMD EPYC).", "r²SCAN relaxations and responses to fields and strains, for 3 phases, in our DFT code (96 atoms): 2,703 s on 8 vCPUs (AMD EPYC).", "the phases relaxed again in PBEsol, in our DFT code, with steps from PET-MAD (96 atoms): 173 s on 4 vCPUs (AMD EPYC).", "PBEsol relaxations and responses to fields and strains, for 3 phases, in our DFT code (96 atoms): 1,650 s on 8 vCPUs (AMD EPYC).", "the phases relaxed again in LDA, in our DFT code, with steps from PET-MAD (96 atoms): 189 s on 4 vCPUs (AMD EPYC).", "LDA relaxations and responses to fields and strains, for 3 phases, in our DFT code (96 atoms): 1,466 s on 8 vCPUs (AMD EPYC).", "HSE06 relaxations and responses to fields and strains, for 3 phases, in our DFT code (96 atoms): 407 s on one H200."]}